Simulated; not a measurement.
{"formula": "Ce8Sb2S15", "space_group": "I4_1cd", "property": "a calculation that gave no result", "of": "relaxed structure and ground state", "method": {"name": "OFR2", "program": "VASP 6.6.1", "in_general": "The crystal is relaxed with density functional theory in VASP, a plane-wave PAW code, using OFR2, a meta-GGA functional that takes the density's Laplacian in place of the orbitals' kinetic energy, with spin. DFT starts from a learned potential's guess (PET-MAD or PET-OMat) where that lies near the starting structure, and from the starting structure too where the guess goes far. A few collinear magnetic orders are tried wherever a moment survives, and the relaxation keeps the starting symmetry unless such an order lowers it. All this is at 0 K, for perfectly ordered crystals, without zero-point energy, spin–orbit coupling, a Hubbard U or long-range dispersion forces. VASP gives the energies, forces and stresses, and our own optimiser moves the atoms and the cell, with the stress corrected for the finite cutoff. In our tests 14 of 17 magnets with up to four atoms gave a result, for 4 to 38 core-hours each, and most larger ones hadn't after three hours on 16 CPUs. Its stress missed its energy's slope by enough to move the volumes of elemental H, Mn and Fe by 4 to 5%, and its forces on Zr were noisy by up to 0.08 eV/Å. Two elements that it doesn't take here converged in it to energies that seem too low by over 0.1 eV per atom, and a compound could do the same."}, "notes": ["Its times may leave out other runs that it had begun."], "structure": {"relaxed_in": null, "starting_structure": "a measured one from the Crystallography Open Database", "before_relaxation": {"space_group": "I4_1cd", "cell": {"a": 15.787, "c": 19.799}, "sites": [["Ce", "16b", 0.0189, 0.1498, 0], ["Ce", "16b", 0.0196, 0.3455, 0.8804], ["Ce", "16b", 0.1383, 0.2067, 0.248], ["Ce", "16b", 0.1424, 0.3506, 0.0671], ["Sb", "16b", 0.1028, 0.2844, 0.6651], ["S", "8a", 0, 0, 0.0689], ["S", "16b", 0.0235, 0.1714, 0.3612], ["S", "16b", 0.0267, 0.3267, 0.5164], ["S", "16b", 0.0367, 0.3487, 0.1914], ["S", "16b", 0.038, 0.1475, 0.6945], ["S", "16b", 0.1569, 0.1666, 0.1011], ["S", "16b", 0.1589, 0.2464, 0.9411], ["S", "16b", 0.1606, 0.3267, 0.7778]]}}, "notes_on_the_results": {"notes": ["It was stopped before it finished."]}, "run_times": {"this_calculation": ["The learned potential PET-MAD, first guess at the structure, which DFT may not use (100 atoms): 19 s on 4 vCPUs (AMD EPYC).", "VASP, OFR2 single point, unfinished (100 atoms, 4 k-points, spin-polarised, light settings): 6.0 h on 16 vCPUs (AMD EPYC).", "Together these used 96 vCPU-hours."]}}